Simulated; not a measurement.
{"formula": "ZnNi2O4", "space_group": "I4_1/a", "property": "magnetic ground state among collinear orders", "method": {"name": "r²SCAN+U (U = 2.4 eV on Ni)", "program": "dft", "known_error": "On oxides and halides with a U in our tests, it told rightly whether a magnet has a net moment or is an antiferromagnet in 158 of 184, missed measured ordered moments by 0.3 μB on average, and gave an order to 10 of 11 that really have none. Its competing phases and elements may have used one too. Put on one zero, their energies agreed within 0.13 meV per atom in nine of ten, but about one magnetic run in fifty ended in another state."}, "notes": ["The moments are spins alone, and a site's is that within a sphere whose radius is about 0.4 of its atom's shortest bond.", "In our tests on oxides, the gap in r²SCAN with a U missed measured ones by 0.5 eV on average, and was about as often too wide as too narrow."], "caution": "Some of these results are doubtful; see the notes after them.", "values": {"magnetic_order": "ferromagnetic", "kind_of_order_is_decided_in_this_method": true, "net_moment_μB_per_formula_unit": 2.0, "magnetisation_T": 0.34, "site_moments_μB": {"Ni": 1.0}, "list_of_orders": [{"order": "parallel spins", "energy_meV_per_magnetic_atom": 0}, {"order": "spins opposed in half of the Ni–Ni pairs at 2.88 Å, all at 2.93 Å and all at 4.96 Å", "energy_meV_per_magnetic_atom": 8.3}, {"order": "spins opposed in 1/4 of the Ni–Ni pairs at 2.88 Å, 1/4 at 2.93 Å and half at 4.96 Å", "energy_meV_per_magnetic_atom": 9.9}, {"order": "spins opposed in half of the Ni–Ni pairs at 2.88 Å, none at 2.93 Å and all at 4.96 Å", "energy_meV_per_magnetic_atom": 11.2}, {"order": "spins opposed in all of the Ni–Ni pairs at 2.88 Å, none at 2.93 Å and none at 4.96 Å", "energy_meV_per_magnetic_atom": 13.3}]}, "structure": {"origin_choice": 2, "cell": {"a": 5.861, "c": 8.013}, "sites": [["Zn", "4a", 0, 0.25, 0.125], ["Ni", "8d", 0, 0, 0.5], ["O", "16f", 0.0225, 0.0224, 0.7356]], "relaxed_in": "r²SCAN+U (U = 2.4 eV on Ni)", "starting_structure": "a calculated one from the Materials Project"}, "ground_state": {"method": "r²SCAN+U", "program": "dft", "energy_above_hull_meV_per_atom": 0}, "notes_on_the_results": {"notes": ["By their coarse meshes of k-points, the list's energies can be several meV off.", "The crystal's relaxation began in space group P-1 with 14 atoms in the primitive cell, and ended within 0.03 Å of the higher symmetry of space group I4_1/a.", "This is the lowest state found from nine collinear starts. The list's distances and energies, per Ni, are from rougher runs with fewer k-points, on the structure relaxed from parallel spins. With the two compared states relaxed and with the full k-points, the best other state lies 7.8 meV per Ni higher. The list leaves out further states, from +11.3 up.", "The electrons with a U may settle in several states, and this is the lowest that a search found in this cell."]}}